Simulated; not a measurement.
{"formula": "RbCuIrCl6", "space_group": "C2", "property": "effective masses", "method": {"name": "r²SCAN+rVV10 without spin–orbit coupling or phonons, as the bare bands' conductivity masses, averaged over each edge's carriers at 300 K", "program": "The DFT code and BoltzTraP2 26.3.1"}, "notes": ["A carrier's mass is the harmonic mean over directions.", "The distance to the next band is the least at one k-point, among the states within 0.1 eV of the edge.", "A density-of-states mass is that of one band with both spins which would hold as many carriers.", "Spin–orbit coupling on its heavy atoms can change the masses markedly.", "The moments are held in their order, which a real crystal may have lost at 300 K. Another order, even of nearly the same energy, can halve or double a heavy mass.", "Coordinates of k are in the reciprocal axes of the conventional cell.", "The remaining notes are on the crystal's structure and ground state.", "r²SCAN binds monovalent Cu in halides too weakly against divalent Cu and the metal, by 0.3 to 0.5 eV for each Cu atom in our tests against measurement. So it makes the real CuCl, CuBr and CuI unstable, and halides with less Cu too stable.", "Without a U, the gap in r²SCAN+rVV10 of a compound with moments on an open d shell can be several times too narrow.", "r²SCAN+rVV10 can choose the wrong magnetic order, or give one to a crystal that really has none."], "caution": "Some of these results are doubtful; see the notes after them.", "structure": {"cell": {"a": 6.328, "b": 10.436, "c": 7.327, "beta": 91.91}, "sites": [["Rb", "2a", 0, 0, 0], ["Cu", "2b", 0, 0.6864, 0.5], ["Ir", "2b", 0, 0.3526, 0.5], ["Cl", "4c", 0.1346, 0.5209, 0.6851], ["Cl", "4c", 0.1572, 0.2024, 0.6989], ["Cl", "4c", 0.1901, 0.8431, 0.6629]], "relaxed_in": "r²SCAN+rVV10", "starting_structure": "a calculated one from the Alexandria database"}, "values": {"electron_mass_mₑ": 20, "electron_masses_by_direction_mₑ": {"at 9° from [101]": 15, "along b": 17, "at 17° from [10−1]": 50}, "electron_density_of_states_mass_mₑ": 10, "effective_density_of_conduction_states_at_300_K_per_cm3": 8.2e+20, "conduction_bottom_at": "near k = (0, 0.69, 0.5)", "distance_to_the_next_conduction_band_of_its_spin_eV": 2.03, "distance_to_the_conduction_bottom_of_the_other_spin_eV": 2.05, "hole_mass_mₑ": 7.5, "hole_masses_by_direction_mₑ": {"along b": 4.7, "normal to the bc plane": 9.5, "along c": 12}, "hole_density_of_states_mass_mₑ": 5.2, "effective_density_of_valence_states_at_300_K_per_cm3": 2.9e+20, "valence_top_at": "zone-boundary point k = (0, 1, 0.5)", "distance_to_the_next_valence_band_of_its_spin_eV": 0.12, "distance_to_the_valence_top_of_the_other_spin_eV": 0.11}, "ground_state": {"method": "r²SCAN+rVV10", "program": "dft", "energy_above_hull_meV_per_atom": 46, "magnetic_order": "ferromagnetic", "kind_of_order_is_decided_in_this_method": false}, "notes_on_the_results": {"notes": ["The conduction band comes within 0.02 eV of its bottom at the zone-boundary point k = (0, 1, 0.5) too.", "HSE06 puts the conduction bottom at zone-boundary point k = (0, 1, 0.5), so the electrons' masses may differ from these.", "HSE06 puts the valence top at zone-boundary point k = (0.5, 0.5, 0), so the holes' masses may differ from these.", "The gap of these bands, 0.40 eV, is well under HSE06's, 1.76, but HSE06 can overstate the gaps of such compounds, so either may be the nearer.", "The remaining notes are on the crystal's structure and ground state.", "The crystal's relaxation began in space group P312 with 9 atoms in the primitive cell, and didn't keep that symmetry.", "The magnetic order is undecided, since the lowest states are too close to rank with confidence."], "on_the_method": {"known_error": "We have no test on magnets or on bands as narrow as its electrons' and holes', whose masses depend strongly on the functional, and whose real carriers often hop as small polarons."}}, "run_times": {"this_property": ["r²SCAN+rVV10 single point with band energies, 6 runs (9 atoms, 180 k-points, spin-polarised): from 27 s (bands at 1 k-point) to 59 s (bands at 320 k-points) on 16 vCPUs (Intel Xeon), summing to 4.1 min.", "BoltzTraP2, band interpolation and Boltzmann transport (9 atoms, 7 bands, 343 irreducible k-points): 7 s on 4 vCPUs (AMD EPYC).", "Together these used 67 vCPU-minutes."]}}